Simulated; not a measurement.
{"formula": "Nd3CoAlS7", "space_group": "P6_3", "property": "orbital make-up of the electronic states", "method": {"name": "r²SCAN, with Löwdin's projections of the states", "program": "our DFT code", "known_error": "In our tests on 61 crystals, our DFT code and VASP agreed within 0.05 eV on a centre and 1 point on a share nine times in ten, but another choice of orbitals often changes a share by 10 to 60% of itself, and typically moves a centre by 0.1 eV, or by 0.3 for an early metal's d and 0.7 for a metal's p."}, "notes": ["Our DFT code projects the states on free atoms' orbitals, made orthogonal by Löwdin's method, and our own script averages over energy, so counts and shares are approximate.", "A shell's centre is the mean energy of the middle 80% of its filled states, over all its element's atoms, and its marks are the means around their 10% and 90% points. Its count includes its share of the bonds, so a formally empty shell has one too.", "Energies are from the valence-band top, and states are counted down to −12 eV, or −17 for Nd 5d, Al 3p and S 3p. A shell may have gaps between its marks, so its centre is a mean and needn't be a level. Weight in a distant band can pull a mark far out, and the centre too.", "The shares of the highest filled and the lowest empty state are means over any states that are degenerate with them. Those within 0.3 eV can differ, since a flatter band nearby can outweigh that state.", "The rest of the states lies in shells that aren't named, such as most elements' outer s, or in no orbital, as between the atoms. Most metals' empty p shells aren't projected on, so their neighbours' counts and shares take in part of that weight.", "The d shell of Nd is wide enough to take in part of the neighbours' states, so its weight in the filled states can be too high.", "The remaining notes are on the crystal's structure and ground state.", "Nd is calculated as trivalent, with its 4f electrons held in the core, so their moment and levels are left out. Its PAW file is pslibrary's, regenerated with an added f projector that was set by agreement with VASP.", "r²SCAN can choose the wrong magnetic order, or give one to a crystal that really has none."], "caution": "The crystal's structure or ground state is in some doubt; see the notes after the results.", "values": {"filled_shells": {"Nd 5d": {"electrons_per_atom": 1.8, "centre_eV": null, "lower_mark_eV": null, "upper_mark_eV": -1.3}, "Co 3d": {"electrons_per_atom": 7.4, "centre_eV": -2.43, "lower_mark_eV": -4.3, "upper_mark_eV": -0.4}, "Al 3p": {"electrons_per_atom": 1.6, "centre_eV": null, "lower_mark_eV": null, "upper_mark_eV": -2.1}, "S 3p": {"electrons_per_atom": 4.8, "centre_eV": -2.45, "lower_mark_eV": -4.4, "upper_mark_eV": -0.9}}, "shares_within_0.3_eV_of_the_valence_band_top_percent": {"S 3p": 58, "Co 3d": 35, "Nd 5d": 4, "the rest": 3}, "shares_within_0.3_eV_of_the_conduction_band_bottom_percent": {"Co 3d": 81, "S 3p": 11, "Nd 5d": 5, "the rest": 3}, "shares_of_the_highest_filled_state_percent": {"S 3p": 67, "Co 3d": 24, "Nd 5d": 6, "the rest": 3}, "shares_of_the_lowest_empty_state_percent": {"Co 3d": 81, "S 3p": 11, "Nd 5d": 4, "the rest": 4}}, "structure": {"cell": {"a": 9.903, "c": 6.196}, "sites": [["Nd", "6c", 0.153, 0.3765, 0], ["Co", "2a", 0, 0, 0.3145], ["Al", "2b", "1/3", "2/3", 0.4237], ["S", "2b", "1/3", "2/3", 0.7826], ["S", "6c", 0.0961, 0.23, 0.5806], ["S", "6c", 0.095, 0.5719, 0.278]], "relaxed_in": "r²SCAN", "starting_structure": "a calculated one from the Materials Project"}, "ground_state": {"method": "r²SCAN", "program": "our DFT code", "energy_above_hull_meV_per_atom": 12, "magnetic_order_without_4f_moments": "antiferromagnetic", "kind_of_order_is_decided_in_this_method": false}, "notes_on_the_results": {"notes": ["Part of Nd 5d lies far down, among the s bands, which pull its lower mark down to −11.5 eV, and can pull its centre too, which comes out at −3.63 eV, so neither is given as a value.", "Part of Al 3p lies far down, among the s bands, which pull its lower mark down to −12.3 eV, and can pull its centre too, which comes out at −6.65 eV, so neither is given as a value.", "The remaining notes are on the crystal's structure and ground state.", "In its magnetic order, a distortion shifts atoms by up to 0.02 Å, which is averaged out in the structure that is given.", "Without a U, the gap in r²SCAN of a compound with moments on an open d shell can be several times too narrow."]}, "run_times": {"this_property": ["Our DFT code, r²SCAN single point with density of states, with its SCF unconverged (48 atoms, 45 k-points, 216-point k-mesh for the density of states, spin-polarised): 18 min on 16 vCPUs (AMD EPYC).", "Our DFT code, r²SCAN single point with density of states (48 atoms, 45 k-points, 216-point k-mesh for the density of states, spin-polarised): 21 min on 32 vCPUs (AMD EPYC).", "Together these used 16 vCPU-hours."]}}